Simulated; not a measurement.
{"formula": "CsV2S3", "space_group": "Cmcm", "property": "magnetic ordering temperature, exchange couplings and magnons", "method": {"name": "r²SCAN linear response, with a classical Monte Carlo", "program": "The DFT code and UppASD 6.0.2"}, "notes": ["The spins are turned slightly, with all the electrons free to relax, and the energy is mapped on E = −Σ J e·e over pairs of unit vectors, so a positive J favours parallel spins.", "The model leaves out anisotropy, which can hold a collinear order against a small gain.", "The Curie–Weiss temperature is much rougher than an ordering temperature, and can have the wrong sign where couplings compete.", "A coupling's neighbours are the number of such pairs that an atom of its first site has, on average.", "The remaining notes are on the crystal's structure and ground state.", "r²SCAN+rVV10 can give a metal moments that are too large, or that the real one lacks, and can choose the wrong order."], "caution": "Some of these results are doubtful; see the notes after them.", "values": {"neel_temperature_K": null, "mean_field_temperature_K": null, "curie_weiss_temperature_K": -516, "model_keeps_the_order": false, "magnon_bandwidth_meV": null, "mean_spins_with_what_they_induce_μB": {"V": 1.0}, "chief_couplings": [{"pair": "V–V", "distance_Å": 2.53, "neighbours": 1, "spins": "opposed", "J_meV": -82.3}, {"pair": "V–V", "distance_Å": 2.79, "neighbours": 2, "spins": "opposed", "J_meV": -64.6}, {"pair": "V–V", "distance_Å": 3.76, "neighbours": 2, "spins": "parallel", "J_meV": -27.7}, {"pair": "V–V", "distance_Å": 5.58, "neighbours": 2, "spins": "parallel", "J_meV": 38.3}, {"pair": "V–V", "distance_Å": 6.13, "neighbours": 2, "spins": "opposed", "J_meV": 35.7}, {"pair": "V–V", "distance_Å": 8.37, "neighbours": 2, "spins": "opposed", "J_meV": -13.8}, {"pair": "V–V", "distance_Å": 9.38, "neighbours": 4, "spins": "opposed", "J_meV": 0.44}, {"pair": "V–V", "distance_Å": 9.38, "neighbours": 2, "spins": "parallel", "J_meV": -0.27}, {"pair": "V–V", "distance_Å": 9.38, "neighbours": 4, "spins": "opposed", "J_meV": 0.08}, {"pair": "V–V", "distance_Å": 11.16, "neighbours": 2, "spins": "parallel", "J_meV": 21.4}]}, "structure": {"cell": {"a": 9.375, "b": 11.829, "c": 5.58}, "sites": [["Cs", "4c", 0, 0.1736, 0.25], ["V", "8e", 0.3653, 0, 0], ["S", "4c", 0, 0.6201, 0.25], ["S", "8g", 0.228, 0.8978, 0.25]], "relaxed_in": "r²SCAN+rVV10", "starting_structure": "a calculated one from the Open Quantum Materials Database"}, "ground_state": {"method": "r²SCAN+rVV10", "program": "dft", "energy_above_hull_meV_per_atom": 147, "magnetic_order": "antiferromagnetic"}, "notes_on_the_results": {"notes": ["The state that began with all its spins parallel has lost its moments, and lies 57 meV per spin above this order in r²SCAN+rVV10, which is far less than parallel spins do in the model. So its spins don't follow the model, and none of these values can be relied on.", "In this calculation it is a metal.", "All of one atom's couplings add up to: V +168 meV. In such a sum each counts as positive where it favours this order. The model fades them out between 7 and 14 Å, and each sum is of the faded ones, though the chief couplings are given whole. In the model, parallel spins lie 151 meV per spin above this order, with the structure held.", "Cooled in UppASD, the model ends in a spiral or canted state, 80 meV per spin below this order. That gain is 48.8% of the cooled state's energy. In that state the V–V pairs at 2.53 Å that are opposed in this order have a mean cosine of +1.00, and the V–V pairs at 6.13 Å that are opposed in this order have a mean cosine of +1.00.", "In a classical Monte Carlo (UppASD) the cooled state orders at 495 K, against 1270 K in mean field. Since that state isn't the collinear order that was calculated, neither of its temperatures is given as a value. Couplings from small turns may not hold so far from the calculated order, so they suggest only that turning some spins would lower it. Its couplings of over a twentieth of the strongest join the spins only into chains. The Monte Carlo's figure then rests on what little holds the order together, and on the shape of the sample that was simulated, so it isn't given as a value. Whether and where the real crystal orders would also depend on quantum fluctuations and on the anisotropy, which is left out.", "The response is on a k-mesh of 54 points, with a smearing of 0.05 eV. The DFT code warned that this smearing is too wide for a gap on that mesh, so the couplings may be far from those at 0 K. The DFT code warned that this mesh is coarse for partly filled bands, so the couplings may be far off.", "The remaining notes are on the crystal's structure and ground state.", "The ground state's bands, in r²SCAN+rVV10, touch or overlap only slightly, and that functional can close a real gap."]}, "run_times": {"this_property": ["r²SCAN single point (24 atoms, 45 k-points, spin-polarised, light settings): 13 s on 16 vCPUs (Intel Xeon).", "r²SCAN single point with exchange couplings (24 atoms, 54 k-points, spin-polarised): 9.3 min on 16 vCPUs (Intel Xeon).", "UppASD, classical Heisenberg Monte Carlo temperature scan with the model's ground state (8 spins and 588 couplings per cell, supercells of some thousands of spins): 4.7 min on 2 vCPUs (AMD EPYC).", "Together these used 2.7 vCPU-hours."]}}